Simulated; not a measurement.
{"formula": "MgScVO4", "space_group": "C2/m", "property": "magnetic ordering temperature, exchange couplings and magnons", "method": {"name": "r²SCAN+U (U = 1 eV on V) fit to collinear orders' energies, with a classical Monte Carlo", "program": "The DFT code and UppASD 6.0.2", "known_error": "On oxides and fluorides with a U it was mostly too low, and came within a quarter of the measured ordering temperature for 7 of 9 in our first test but only 1 of 11 in a second, where it gave 0.1 to 2 times the measured one, and it was far too high for a ferromagnetic iodide."}, "notes": ["The couplings are from the energies of collinear orders, with the relaxed crystal held. 18 runs were made, in cells of up to 56 atoms. The k-meshes have 16 to 36 points.", "The magnons are from linear spin-wave theory without anisotropy.", "The Curie–Weiss temperature is much rougher than an ordering temperature, and can have the wrong sign where couplings compete.", "A coupling's neighbours are the number of such pairs that an atom of its first site has, on average.", "With the same couplings, quantum spins S would have mean-field and Curie–Weiss temperatures (S + 1)/S times as large as these classical ones.", "With a U the couplings and magnons may still be too strong. Classical spins order too low, which can hide that in the temperature.", "The remaining notes are on the crystal's structure and ground state.", "In our tests on oxides, the gap in r²SCAN with a U missed measured ones by 0.5 eV on average, and was about as often too wide as too narrow.", "r²SCAN+U can choose the wrong magnetic order, or give one to a crystal that really has none.", "With a U, an order of the d orbitals can distort a crystal far more than it really does."], "values": {"neel_temperature_K": 29, "mean_field_temperature_K": 59, "curie_weiss_temperature_K": 39, "model_keeps_the_order": true, "magnon_bandwidth_meV": 28, "fastest_magnon_speed_km_per_s": 2.8, "slowest_magnon_speed_km_per_s": 1.0, "mean_spins_with_what_they_induce_μB": {"V": 2.0}, "chief_couplings": [{"pair": "V–V", "distance_Å": 3.0, "neighbours": 2, "spins": "parallel", "J_meV": 6.4}, {"pair": "V–V", "distance_Å": 5.27, "neighbours": 2, "spins": "opposed", "J_meV": -0.08}, {"pair": "V–V", "distance_Å": 5.3, "neighbours": 2, "spins": "opposed", "J_meV": -0.15}, {"pair": "V–V", "distance_Å": 5.99, "neighbours": 2, "spins": "parallel", "J_meV": -0.06}, {"pair": "V–V", "distance_Å": 6.06, "neighbours": 2, "spins": "opposed", "J_meV": -0.89}, {"pair": "V–V", "distance_Å": 6.09, "neighbours": 2, "spins": "opposed", "J_meV": -0.16}, {"pair": "V–V", "distance_Å": 6.09, "neighbours": 2, "spins": "opposed", "J_meV": -0.05}, {"pair": "V–V", "distance_Å": 6.14, "neighbours": 2, "spins": "parallel", "J_meV": -0.07}, {"pair": "V–V", "distance_Å": 6.83, "neighbours": 4, "spins": "parallel", "J_meV": 0.03}]}, "structure": {"cell": {"a": 10.541, "b": 5.994, "c": 6.14, "beta": 125.31}, "sites": [["Mg", "4i", 0.3772, 0, 0.6262], ["Sc", "2a", 0, 0, 0], ["Sc", "2c", 0, 0, 0.5], ["V", "4e", 0.25, 0.25, 0], ["O", "4i", 0.2448, 0, 0.2243], ["O", "4i", 0.2454, 0, 0.7703], ["O", "8j", 0.0131, 0.2353, 0.7622]], "relaxed_in": "r²SCAN+U (U = 1 eV on V)", "starting_structure": "a calculated one from the Alexandria database"}, "ground_state": {"method": "r²SCAN+U", "program": "dft", "energy_above_hull_meV_per_atom": 34, "magnetic_order": "antiferromagnetic"}, "notes_on_the_results": {"notes": ["They are fitted to E = −Σ J e·e over pairs of unit vectors, so a positive J favours parallel spins. There are 10 couplings, out to 6.8 Å, which take in those of longer bonds. Of the couplings, 1 is too small to tell from none, and taken as none. The fit misses the energies by 0.05 meV per spin, where those energies span 15 meV per spin.", "All of one atom's couplings add up to: V +15.3 meV. In such a sum each counts as positive where it favours this order. In the model, parallel spins lie 2.6 meV per spin above this order, with the structure held.", "In the model this order is stable against every small turn, so no spiral, canting or other order lies lower.", "The remaining notes are on the crystal's structure and ground state.", "The crystal's structure is within 0.1 Å of space group Imma.", "The crystal's relaxation began in space group Imma with 14 atoms in the primitive cell, and didn't keep that symmetry."]}, "run_times": {"this_property": ["r²SCAN+U single point, 18 runs (spin-polarised): from 8 s (28 atoms, 36 k-points) to 42 s (56 atoms, 16 k-points) on 16 vCPUs (AMD EPYC), summing to 8.9 min.", "UppASD, classical Heisenberg Monte Carlo temperature scan with the model's ground state and spin waves (4 spins and 40 couplings per cell, supercells of some thousands of spins): 33 s on 16 vCPUs (AMD EPYC).", "Together these used 2.5 vCPU-hours."]}}